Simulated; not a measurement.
{"formula": "CaLaAgTe2Se", "space_group": "Cmcm", "property": "band gap", "method": {"name": "HSE06, without phonons or spin–orbit coupling, but for the values that name the coupling", "program": "dft", "known_error": "In our tests on 80 compounds of Cu or Ag, HSE06 missed the measured gap by 0.35 eV on average, and was usually too narrow."}, "notes": ["The change that spin–orbit coupling makes to the gap is from HSE06 made self-consistent with it.", "Coordinates of k are in the reciprocal axes of the conventional cell."], "structure": {"cell": {"a": 4.375, "b": 14.317, "c": 11.137}, "sites": [["Ag", "4c", 0, 0.4805, 0.25], ["Ca", "4c", 0, 0.7383, 0.25], ["La", "4a", 0, 0, 0], ["Te", "8f", 0, 0.3463, 0.0699], ["Se", "4c", 0, 0.0917, 0.25]], "relaxed_in": "r²SCAN+rVV10", "starting_structure": "a calculated one from the Open Quantum Materials Database"}, "values": {"band_gap_eV": 1.46, "gap_type": "indirect", "valence_top_at": "Γ", "conduction_bottom_at": "zone-boundary point k = (0, 1, 0)", "least_direct_gap_eV": 1.7, "least_direct_gap_at": "Γ", "band_gap_with_spin_orbit_eV": 1.31, "least_direct_gap_with_spin_orbit_eV": 1.56}, "ground_state": {"method": "r²SCAN+rVV10", "program": "dft", "energy_above_hull_meV_per_atom": 99, "band_gap_eV": 1.2, "band_gap_with_spin_orbit_eV": 1.09, "magnetic_order": "none"}, "run_times": {"this_property": ["HSE06 single point with band energies (12 atoms, 48 k-points, bands at 1 k-point): 40 s on 16 vCPUs (AMD EPYC).", "HSE06 single point (12 atoms, 12 k-points): 11 s on 16 vCPUs (AMD EPYC).", "HSE06+SOC single point (12 atoms, 12 k-points): 62 s on 16 vCPUs (AMD EPYC).", "Together these used 30 vCPU-minutes."]}}